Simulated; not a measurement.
{"formula": "CrGeSe3", "space_group": "P2_1/m", "property": "orbital make-up of the electronic states", "method": {"name": "r²SCAN+rVV10, with Löwdin's projections of the states", "program": "our DFT code", "known_error": "In our tests on 61 crystals, our DFT code and VASP agreed within 0.05 eV on a centre and 1 point on a share nine times in ten, but another choice of orbitals often changes a share by 10 to 60% of itself, and typically moves a centre by 0.1 eV, or by 0.3 for an early metal's d and 0.7 for a metal's p."}, "notes": ["Our DFT code projects the states on free atoms' orbitals, made orthogonal by Löwdin's method, and our own script averages over energy, so counts and shares are approximate.", "A shell's centre is the mean energy of the middle 80% of its filled states, over all its element's atoms, and its marks are the means around their 10% and 90% points. Its count includes its share of the bonds, so a formally empty shell has one too.", "Energies are from the valence-band top, and states are counted down to −17 eV. A shell may have gaps between its marks, so its centre is a mean and needn't be a level. Weight in a distant band can pull a mark far out, and the centre too.", "The shares of the highest filled and the lowest empty state are means over any states that are degenerate with them. Those within 0.3 eV can differ, since a flatter band nearby can outweigh that state.", "The rest of the states lies in shells that aren't named, such as most elements' outer s, or in no orbital, as between the atoms. Most metals' empty p shells aren't projected on, so their neighbours' counts and shares take in part of that weight.", "These states are calculated without spin–orbit coupling, which would split Se 4p.", "The remaining notes are on the crystal's structure and ground state.", "A non-collinear magnetic order, of which none was calculated, may be lower.", "r²SCAN+rVV10 can choose the wrong magnetic order, or give one to a crystal that really has none."], "caution": "The crystal's structure or ground state is in some doubt; see the notes after the results.", "structure": {"cell": {"a": 6.459, "b": 3.677, "c": 9.158, "beta": 88.84}, "sites": [["Cr", "2e", 0.0762, 0.25, 0.3354], ["Ge", "2e", 0.4308, 0.25, 0.7025], ["Se", "2e", 0.0797, 0.25, 0.8146], ["Se", "2e", 0.3914, 0.25, 0.166], ["Se", "2e", 0.7608, 0.25, 0.5105]], "relaxed_in": "r²SCAN+rVV10", "starting_structure": "a calculated one from the Alexandria database"}, "values": {"filled_shells": {"Cr 3d": {"electrons_per_atom": 4.8, "centre_eV": -2.37, "lower_mark_eV": -5.0, "upper_mark_eV": -1.2}, "Ge 4s": {"electrons_per_atom": 1.6, "centre_eV": -8.0, "lower_mark_eV": -13.9, "upper_mark_eV": -1.4}, "Ge 4p": {"electrons_per_atom": 2.1, "centre_eV": null, "lower_mark_eV": null, "upper_mark_eV": -1.6}, "Se 4p": {"electrons_per_atom": 4.4, "centre_eV": -3.14, "lower_mark_eV": -6.0, "upper_mark_eV": -1.1}}, "shares_within_0.3_eV_of_the_valence_band_top_percent": {"Se 4p": 56, "Ge 4s": 17, "Cr 3d": 14, "Ge 4p": 9, "the rest": 5}, "shares_within_0.3_eV_of_the_conduction_band_bottom_percent": {"Se 4p": 49, "Ge 4s": 18, "Cr 3d": 17, "Ge 4p": 10, "the rest": 6}, "shares_of_the_highest_filled_state_percent": {"Se 4p": 61, "Ge 4s": 18, "Ge 4p": 10, "Cr 3d": 6, "the rest": 5}, "shares_of_the_lowest_empty_state_percent": {"Se 4p": 50, "Cr 3d": 21, "Ge 4s": 16, "Ge 4p": 6, "the rest": 7}}, "ground_state": {"method": "r²SCAN+rVV10", "program": "our DFT code", "energy_above_hull_meV_per_atom": 47, "magnetic_order": "antiferromagnetic"}, "notes_on_the_results": {"notes": ["Part of Ge 4p lies far down, among the s bands, which pull its lower mark down to −13.6 eV, and can pull its centre too, which comes out at −5.44 eV, so neither is given as a value.", "The remaining notes are on the crystal's structure and ground state.", "The crystal lies 47 meV per atom above another structure of this formula, one built by analogy with a form of CrGeTe₃, in space group R-3.", "Against the structure on which the magnetic orders were first compared, the lowest one's relaxation strains the crystal by up to 1.7% and shifts atoms by up to 0.09 Å.", "Calculated moments can open a gap as narrow as this crystal's in one that is really a metal, as r²SCAN's do in TaSe₂, though a real gap may also be wider."]}, "run_times": {"this_property": ["Our DFT code, r²SCAN+rVV10 single point with density of states (20 atoms, 180 k-points, 405-point k-mesh for the density of states, spin-polarised): 2.0 min on 16 vCPUs (AMD EPYC)."]}}